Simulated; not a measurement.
{"formula": "Am6HfO12", "space_group": "R-3", "property": "Bader charges", "method": {"name": "r²SCAN, with Bader's analysis of the density", "program": "our DFT code", "known_error": "In our tests on over 100 crystals, our DFT code's and VASP's mean charges of an element differed by 0.01 e in the median, and by about 0.3 e at most, in perchlorates, where our DFT code's match a calculation with all the electrons."}, "notes": ["Sites are numbered by element in the order of the structure's list, and are given only where an element's atoms differ by 0.05 e or more.", "A Bader charge is not an oxidation state: in a salt it's usually smaller, and in an alloy it also counts how the atoms share the space.", "Our own script averages the atoms' charges, and gives any maximum of the density on a bond between two like atoms of a non-metal or metalloid to those atoms.", "Electrons between the atoms, as in an electride, count as an atom's unless the density has a maximum there.", "The values leave out spin–orbit coupling.", "The remaining notes are on the crystal's structure and ground state.", "Nearly all the compounds of Am from which the hull is built are copies of like elements' compounds, so a missing competing phase is likelier than usual.", "A partly filled 5f shell has several states in r²SCAN, and a calculation can end in one that is up to 0.1 eV per atom above the lowest, with another gap and another ranking of the magnetic orders. In our tests against measurement, r²SCAN bound trivalent americium too weakly, by about 0.8 eV for each Am atom, and tetravalent by 0.4. So it can make americium divalent where it really isn't.", "r²SCAN can give a metal moments that are too large, or that the real one lacks, and can choose the wrong order."], "caution": "The crystal's structure or ground state is in some doubt; see the notes after the results.", "values": {"mean_charges_e": {"Am": 2.17, "Hf": 2.7, "O": -1.31}, "charges_of_unlike_sites_e": {"O1": -1.27, "O2": -1.35}, "mean_basin_volumes_Å3": {"Am": 17.1, "Hf": 10.3, "O": 13.7}}, "structure": {"cell": {"a": 10.019, "c": 9.548}, "sites": [["Am", "18f", 0.0491, 0.2574, 0.6557], ["Hf", "3a", 0, 0, 0], ["O", "18f", 0.0336, 0.2247, 0.4012], ["O", "18f", 0.0403, 0.1992, 0.8916]], "relaxed_in": "r²SCAN", "starting_structure": "a guess, made by putting other elements into another crystal's structure, with its cell estimated from like compounds, by learned potentials and a fit to DFT's volumes"}, "ground_state": {"method": "r²SCAN", "program": "our DFT code", "energy_above_hull_meV_per_atom": 0, "magnetic_order": "ferromagnetic"}, "notes_on_the_results": {"notes": ["The remaining notes are on the crystal's structure and ground state.", "The ground state's moments on americium are the spins alone, without the orbital moments that spin–orbit coupling brings. The real moments on americium, and their order, may be quite different, or they may vanish.", "r²SCAN puts the filled 5f levels of americium too high and the empty ones too low, which can close a gap, and then makes its magnetic order unreliable. Such salts are usually insulators, so the real crystal may well have a gap."]}, "run_times": {"this_property": ["Our DFT code, r²SCAN single point with Bader charges (19 atoms, 324 k-points, spin-polarised): 77 s on 16 vCPUs (Intel Xeon)."]}}